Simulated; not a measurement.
{"formula": "Zr6Nb2O17", "space_group": "C2", "property": "refractive index and optical absorption", "method": {"name": "r²SCAN by independent particles, moved to HSE06's gap, without excitons, local fields, phonons or spin–orbit coupling", "program": "dft", "known_error": "In our tests on 54 crystals with direct gaps over 1.2 eV, it missed the refractive index measured below the gap by 3% on average, while Abbe numbers were about a quarter too high, and absorption near the edge was often only half the measured."}, "notes": ["The onsets share the error of HSE06's gap. In our tests on 35 oxides of early transition metals to which it gave over 4 eV, HSE06's gap was always wider than the measured one, mostly an edge of absorption, by 1.0 eV on average.", "The remaining notes are on the crystal's structure and ground state.", "In a wide-gap oxide of Ti, V, Nb, Ta, Mo or W, the gap in r²SCAN is typically 0 to 15% below the measured edge of absorption, by our tests."], "values": {"refractive_index_at_long_wavelengths": 2.26, "electronic_permittivity": 5.12, "refractive_index_at_589_nm": 2.32, "refractive_index_at_589_nm_by_polarisation": {"nearly perpendicular to the bc plane": 2.29, "along b": 2.3, "at 4° from c": 2.37}, "birefringence_at_long_wavelengths": 0.072, "birefringence_at_589_nm": 0.079, "abbe_number": 32, "onset_of_direct_absorption_at_1_per_μm_eV": 4.67, "onset_above_band_gap_eV": 0.21, "onset_of_direct_absorption_at_10_per_μm_eV": 5.02, "direct_absorption_at_589_nm_per_μm": 0, "efficiency_of_an_ideal_solar_cell_0.5_μm_thick_by_direct_absorption_percent": 0.0}, "structure": {"cell": {"a": 41.522, "b": 5.25, "c": 4.98, "beta": 95.91}, "sites": [["Zr", "2a", 0, 0.0031, 0], ["Zr", "2b", 0, 0.5, 0.5], ["Zr", "4c", 0.0648, 0.1277, 0.5385], ["Zr", "4c", 0.1271, 0.1965, 0.1274], ["Zr", "4c", 0.1275, 0.6921, 0.6042], ["Zr", "4c", 0.1903, 0.619, 0.19], ["Zr", "4c", 0.2484, 0.6994, 0.7353], ["Nb", "4c", 0.0653, 0.6298, 0.0794], ["Nb", "4c", 0.1877, 0.123, 0.652], ["O", "4c", 0.0233, 0.1755, 0.714], ["O", "4c", 0.0261, 0.6708, 0.8329], ["O", "4c", 0.0355, 0.3503, 0.2539], ["O", "4c", 0.0353, 0.8379, 0.3024], ["O", "4c", 0.083, 0.3192, 0.8979], ["O", "4c", 0.0843, 0.8054, 0.782], ["O", "4c", 0.0955, 0.4299, 0.3828], ["O", "4c", 0.0953, 0.9146, 0.2876], ["O", "4c", 0.1412, 0.0484, 0.7807], ["O", "4c", 0.1426, 0.5429, 0.9688], ["O", "4c", 0.1583, 0.3898, 0.4426], ["O", "4c", 0.1586, 0.8987, 0.3482], ["O", "4c", 0.1957, 0.257, 0.0025], ["O", "4c", 0.1969, 0.787, 0.8265], ["O", "4c", 0.2178, 0.3982, 0.5193], ["O", "4c", 0.2192, 0.9241, 0.4155], ["O", "4c", 0.244, 0.5597, 0.1065]], "relaxed_in": "r²SCAN", "starting_structure": "a calculated one from the Materials Project"}, "ground_state": {"method": "r²SCAN", "program": "dft", "energy_above_hull_meV_per_atom": 20, "magnetic_order": "none"}, "notes_on_the_results": {"notes": ["Every transition is moved up by 1.09 eV, which makes the least direct gap 4.55 eV, as in HSE06. The band gap in HSE06 is 4.46 eV, and without phonons nothing is absorbed between the two.", "The transition across r²SCAN's least direct gap, at Γ, is weak: its Kane energy 2|p|²/m is 0.03 eV, as a mean over polarisations. That is summed over the 2 transitions within about 0.03 eV of the lowest. The first transition at that point whose mean Kane energy is 1 eV or more lies 1.83 eV higher.", "The polarisations' onsets lie close together: their spread, from where one reaches 1 per μm to where all do, is 0.07 eV.", "Up to 12 eV, the mean ε₂, smoothed, has a peak of 7.3 at 9.9 eV."]}, "run_times": {"this_property": ["HSE06 single point with band energies (50 atoms, 20 k-points, bands at 7 k-points): 2.7 min on 32 vCPUs (AMD EPYC).", "r²SCAN single point with independent-particle optics, 2 runs (50 atoms, 49 k-points): 74 s (1 k-point for the optics, 152 empty bands) and 34 min (207 empty bands) on 16 vCPUs (AMD EPYC).", "Together these used 11 vCPU-hours."]}}